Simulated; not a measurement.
{"formula": "ZrMnZn11", "space_group": "C2/m", "property": "electric field gradients and quadrupole couplings", "method": {"name": "r²SCAN", "program": "dft", "known_error": "In our tests on 74 crystals, none a known magnet or with a U, 83 quadrupole couplings lay typically 10% from the measured ones, but small ones can be far off, and in four salts with nearly degenerate d orbitals Fe's Mössbauer splittings were mostly 1.6 to 3 times too large."}, "notes": ["The gradients are for atoms at rest. Vzz is the tensor's principal value of largest size. A coupling is the size of eQVzz/h, for the isotope's tabulated quadrupole moment Q (Stone, IAEA, INDC(NDS)-0833, 2021). A site's number counts its element's sites in the structure's order.", "At Zr, Zn1, Zn2, Zn3 and Zn4, a coarser mesh of k-points may change the gradient by up to a quarter, or by 0.04 × 10²¹ V/m² where it is small.", "The gradients are those of the magnetic state, whose order, uneven filling of the orbitals or slight distortion can give a site a gradient or an asymmetry that the structure's symmetry forbids. Where it makes a site's atoms differ, the largest is given. An NQR line leaves out the hyperfine field of that order, which would split it.", "The remaining notes are on the crystal's structure and ground state.", "r²SCAN can give a metal moments that are too large, or that the real one lacks, and can choose the wrong order."], "caution": "Some of these results are doubtful; see the notes after them.", "values": {"sites": {"Zr": {"Vzz_1e21_V_per_m2": -4.55, "asymmetry": 0.21, "isotope": "91Zr", "quadrupole_coupling_size_MHz": 19.4, "highest_NQR_line_MHz": 5.76}, "Mn": {"Vzz_1e21_V_per_m2": 2.54, "asymmetry": 0.74, "Vzz_axis": "along b", "isotope": "55Mn", "quadrupole_coupling_size_MHz": 20.3, "highest_NQR_line_MHz": 5.59}, "Zn1": {"Vzz_1e21_V_per_m2": -4.77, "asymmetry": 0.57, "isotope": "67Zn", "quadrupole_coupling_size_MHz": 14.1, "highest_NQR_line_MHz": 4.0}, "Zn2": {"Vzz_1e21_V_per_m2": -1.84, "asymmetry": 0.95, "isotope": "67Zn", "quadrupole_coupling_size_MHz": 5.44, "highest_NQR_line_MHz": 1.45}, "Zn3": {"Vzz_1e21_V_per_m2": 2.58, "asymmetry": 0.94, "isotope": "67Zn", "quadrupole_coupling_size_MHz": 7.61, "highest_NQR_line_MHz": 2.03}, "Zn4": {"Vzz_1e21_V_per_m2": 3.77, "asymmetry": 0.33, "isotope": "67Zn", "quadrupole_coupling_size_MHz": 11.1, "highest_NQR_line_MHz": 3.27}}}, "structure": {"cell": {"a": 5.15, "b": 12.174, "c": 6.587, "beta": 112.35}, "sites": [["Zr", "2a", 0, 0, 0], ["Mn", "2c", 0, 0, 0.5], ["Zn", "2d", 0, 0.5, 0.5], ["Zn", "4e", 0.25, 0.25, 0], ["Zn", "8j", 0.1067, 0.3932, 0.2127], ["Zn", "8j", 0.1674, 0.1744, 0.3506]], "relaxed_in": "r²SCAN", "starting_structure": "a calculated one from the Alexandria database"}, "ground_state": {"method": "r²SCAN", "program": "dft", "energy_above_hull_meV_per_atom": 23, "magnetic_order": "antiferromagnetic"}, "notes_on_the_results": {"notes": ["By Löwdin's projections, Mn's d orbitals hold 5.85 electrons, and dxy + dx²−y² − (dxz + dyz)/2 − dz² is +0.08, with z along the axis of Vzz. These counts move charge from anions to cations, so they compare only between sites with like neighbours, and to about 0.03 electron. A positive imbalance makes Vzz more positive, but uneven p orbitals, which aren't counted, often outweigh it.", "Where the asymmetry is near 1, Vzz's sign and axis say little."]}, "run_times": {"this_property": ["r²SCAN single point with electric field gradients, 2 runs (26 atoms, spin-polarised): 97 s (144 k-points) and 2.1 min (252 k-points) on 16 vCPUs (AMD EPYC).", "r²SCAN single point (26 atoms, 224 k-points, spin-polarised): 2.6 min on 16 vCPUs (AMD EPYC).", "Together these used 1.7 vCPU-hours."]}}